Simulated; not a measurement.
{"formula": "C6H6CuN2O4", "space_group": "C2/c", "property": "magnetic ground state among collinear orders", "method": {"name": "r²SCAN+rVV10", "program": "dft", "known_error": "On insulators without a U in our tests, it told rightly whether a magnet has a net moment or is an antiferromagnet in 124 of 135, missed measured ordered moments by 0.4 μB on average, and gave an order to 9 of 22 that really have none. Its competing phases and elements may have used one too. Put on one zero, their energies agreed within 0.13 meV per atom in nine of ten, but about one magnetic run in fifty ended in another state."}, "notes": ["The moments are spins alone, and a site's is that within a sphere whose radius is about 0.4 of its atom's shortest bond.", "A label such as O2 counts that element's sites, in the structure's order.", "Another structure of this formula may hold other molecules, as an isomer does, and then isn't a form of the same compound.", "r²SCAN binds monovalent Cu in oxides too weakly against divalent Cu and the metal, by about 0.1 eV for each Cu atom in our test against measurement. So it makes Cu₂O unstable against CuO and Cu, though the real one is stable.", "Without a U, the gap in r²SCAN+rVV10 of a compound with moments on an open d shell can be several times too narrow."], "caution": "Some of these results are doubtful; see the notes after them.", "structure": {"cell": {"a": 11.298, "b": 7.539, "c": 8.48, "beta": 94.38}, "sites": [["Cu", "4c", 0.25, 0.25, 0], ["C", "8f", 0.0012, 0.1749, 0.4744], ["C", "8f", 0.1038, 0.0744, 0.4708], ["C", "8f", 0.1631, 0.4703, 0.2478], ["O", "8f", 0.1427, 0.4875, 0.885], ["O", "8f", 0.2201, 0.3311, 0.2141], ["N", "8f", 0.102, 0.1002, 0.9965], ["H", "8f", 0.0031, 0.3166, 0.4551], ["H", "8f", 0.1308, 0.4441, 0.6484], ["H", "8f", 0.1873, 0.1351, 0.4471]], "relaxed_in": "r²SCAN+rVV10", "starting_structure": "a measured one from the Crystallography Open Database"}, "values": {"magnetic_order": "antiferromagnetic", "kind_of_order_is_decided_in_this_method": true, "net_moment_μB_per_formula_unit": 0.0, "site_moments_μB": {"Cu": [0.67, -0.67], "O2": [0.06, -0.06], "N": [0.05, -0.05]}, "list_of_orders": [{"order": "the ground state's order (spins opposed in none of the Cu–Cu pairs at 5.67 Å and all at 6.79 Å)", "energy_meV_per_magnetic_atom": -1.7}, {"order": "spins opposed in half of the Cu–Cu pairs at 5.67 Å and half at 6.79 Å", "energy_meV_per_magnetic_atom": -1.1}, {"order": "spins opposed in half of the Cu–Cu pairs at 5.67 Å and 5/6 at 6.79 Å", "energy_meV_per_magnetic_atom": -1.1}, {"order": "spins opposed in all of the Cu–Cu pairs at 5.67 Å and 2/3 at 6.79 Å", "energy_meV_per_magnetic_atom": -0.6}, {"order": "parallel spins", "energy_meV_per_magnetic_atom": 0}]}, "ground_state": {"method": "r²SCAN+rVV10", "program": "dft", "energy_above_hull_meV_per_atom": 255}, "notes_on_the_results": {"notes": ["By their coarse meshes of k-points, the list's energies can be several meV off.", "Its volume ends 5% smaller than in the measured structure from which it began.", "Another structure of this formula, a measured one (COD 4308564) in space group C2/c too but with its atoms arranged differently, lies 10 meV per atom below the crystal.", "Spins are parallel out to 5.67 Å, and opposed in all of the Cu–Cu pairs at 6.79 Å and in all at 7.32 Å. The spins form alternating (100) layers, 5.6 Å apart.", "This is the lowest state found from eight collinear starts. The list's distances and energies, per Cu, are from rougher runs with fewer k-points, on the structure relaxed from parallel spins. With the full k-points, and relaxed only where that promised a gain, this state lies 1.7 meV per Cu below parallel spins. Relaxing this order promised next to no gain, so its structure is the one to which the parallel start relaxed. The list leaves out further states, from +0.5 up."]}}